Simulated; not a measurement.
{"formula": "La3Cu3Ga", "space_group": "Cmcm", "property": "relaxed structure and formation energy", "method": {"name": "r²SCAN", "program": "dft", "known_error": "On alloys and other crystals with few anions or none in our tests, it missed measured formation enthalpies by 0.05 eV per atom and volumes by 1.5% on average. Its competing phases and elements may have used any of our builds. Put on one zero, their energies agreed within 0.13 meV per atom in nine of ten, but about one magnetic run in fifty ended in another state."}, "notes": ["A learned potential took the relaxation's first steps, and DFT finished it. No distortion of lower symmetry was looked for, except any that an order of spins or orbitals brings, so the crystal may be unstable against one.", "The hull is built from a list of measured and predicted phases of these elements, in the same method. Most of those were relaxed by a learned potential and then loosely by DFT, which in a few left the potential's cell as it was.", "In our tests the cohesive energies of 22 transition metals missed by 0.4 eV per atom on average, and a compound carries its elements' errors in proportion.", "The states at the Fermi level are averaged over about 0.1 eV.", "A label such as La1 counts that element's sites, in the structure's order.", "The formation energy is relative to double hcp La, fcc Cu and α-Ga.", "Our list of phases has no other structure of this formula, so none was compared."], "values": {"formation_energy_eV_per_atom": -0.297, "energy_above_hull_meV_per_atom": 37, "cohesive_energy_eV_per_atom": 4.06, "band_gap_eV": 0.0, "states_at_fermi_level_per_eV_per_atom": 0.83, "unenhanced_sommerfeld_coefficient_mJ_per_K2_per_mol_of_atoms": 1.96, "density_g_per_cm3": 7.07, "volume_Å3_per_atom": 22.72, "magnetic_order": "none", "dimensions_of_bonding": 3, "is_polar": false, "nearest_neighbours_Å": {"Cu–Ga": 2.6, "Cu–Cu": 2.61, "La–Cu": 3.0}, "neighbours": {"La1": "7 Cu (2 at 3.00, 4 at 3.19 and 1 at 3.23 Å), 2 Ga at 3.46 Å and 6 La (2 at 3.66 and 4 at 3.77 Å)", "La2": "6 Cu at 3.01 to 3.16 Å, 3 Ga (1 at 3.35 and 2 at 3.42 Å) and 5 La (2 at 3.62, 1 at 3.66 and 2 at 3.77 Å)", "Cu1": "2 Cu at 2.61 Å (117° apart) and 7 La (2 at 3.00, 4 at 3.14 and 1 at 3.23 Å)", "Cu2": "2 Ga at 2.60 Å, 2 Cu at 2.61 and 2.88 Å and 6 La at 3.01 to 3.19 Å", "Ga": "4 Cu at 2.60 Å and 8 La (2 at 3.35, 4 at 3.42 and 2 at 3.46 Å) [icosahedron]"}, "lowest_mixture_of_other_formulas": [{"formula": "LaCu2", "space_group": "P6/mmm", "share_of_atoms": 0.643, "formation_energy_eV_per_atom": -0.195, "structure_is_from": "the Materials Project"}, {"formula": "La5Ga3", "space_group": "P4/ncc", "share_of_atoms": 0.286, "formation_energy_eV_per_atom": -0.557, "structure_is_from": "the Materials Project"}, {"formula": "LaGa", "space_group": "Cmcm", "share_of_atoms": 0.071, "formation_energy_eV_per_atom": -0.69, "structure_is_from": "the Materials Project"}], "energy_above_that_mixture_meV_per_atom": 37}, "structure": {"cell": {"a": 4.332, "b": 10.605, "c": 13.849}, "sites": [["La", "4c", 0, 0.0029, 0.25], ["La", "8f", 0, 0.2874, 0.1009], ["Cu", "4c", 0, 0.6986, 0.25], ["Cu", "8f", 0, 0.4293, 0.5889], ["Ga", "4a", 0, 0, 0]], "relaxed_in": "r²SCAN", "before_relaxation": {"source": "a calculated one from the Alexandria database", "space_group": "Cmcm", "cell": {"a": 4.336, "b": 10.672, "c": 13.934}, "sites": [["La", "4c", 0, 0.006, 0.25], ["La", "8f", 0, 0.2899, 0.101], ["Cu", "4c", 0, 0.7049, 0.25], ["Cu", "8f", 0, 0.4262, 0.5908], ["Ga", "4a", 0, 0, 0]]}}, "notes_on_the_results": {"notes": ["The relaxed crystal is itself among the listed phases, one from Alexandria.", "No lower state came from starting with parallel or opposed spins."]}, "run_times": {"relaxation_and_ground_state": ["The learned potential PET-MAD, first guess at the structure, which DFT may not use (14 atoms): 14 s on 4 vCPUs (Intel Xeon).", "r²SCAN single point, 2 runs (14 atoms): 25 s (120 k-points, light settings) and 77 s (40 k-points, spin-polarised) on 4 vCPUs (Intel Xeon).", "r²SCAN single point, 14 runs: from 10 s (14 atoms, 120 k-points, spin-polarised, light settings) to 83 s (28 atoms, 60 k-points, spin-polarised, light settings) on 16 vCPUs, summing to 8.6 min.", "r²SCAN relaxation (14 atoms, 180 k-points, 5 steps): 37 s on 16 vCPUs (Intel Xeon).", "r²SCAN single point with band energies (14 atoms, 180 k-points, bands at 147 k-points): 69 s on 16 vCPUs (Intel Xeon).", "Together these used 2.9 vCPU-hours."]}}